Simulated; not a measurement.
{"formula": "Na2Se", "space_group": "Fm-3m", "property": "relaxed structure and ground state", "method": {"name": "vdW-DF-cx", "program": "VASP 6.6.1", "in_general": "The crystal is relaxed with density functional theory in VASP, a plane-wave PAW code, using vdW-DF-cx, a nonlocal van der Waals functional, with spin. DFT starts from a learned potential's guess (PET-MAD or PET-OMat) where that lies near the starting structure, and from the starting structure too where the guess goes far. A few collinear magnetic orders are tried wherever a moment survives, and the relaxation keeps the starting symmetry unless such an order lowers it. All this is at 0 K, for perfectly ordered crystals, without zero-point energy, spin–orbit coupling or a Hubbard U. VASP gives the energies, forces and stresses, and our own optimiser moves the atoms and the cell, with the stress corrected for the finite cutoff."}, "values": {"volume_Å3_per_atom": 26.68, "density_g_per_cm3": 2.59, "formation_energy_eV_per_atom": -1.065, "band_gap_eV": 2.05, "least_direct_gap_eV": 2.05, "magnetic_order": "none"}, "structure": {"cell": {"a": 6.841}, "sites": [["Na", "8c", 0.25, 0.25, 0.25], ["Se", "4a", 0, 0, 0]], "relaxed_in": "vdW-DF-cx", "starting_structure": "a measured one from the Crystallography Open Database", "before_relaxation": {"space_group": "Fm-3m", "cell": {"a": 6.809}, "sites": [["Na", "8c", 0.25, 0.25, 0.25], ["Se", "4a", 0, 0, 0]]}}, "measured": ["Measured at an unlisted temperature: a = 6.809 Å (Zintl et al., Zeitschrift für Elektrochemie und angewandte physikalische Chemie 40, 588, 1934; COD 1011378). Cells that old were often given in kX units, and so may be 0.2% too short. The relaxed volume is 1.4% larger."], "notes_on_the_results": {"notes": ["Relaxed Na₂Se: space group Fm-3m, 3 atoms in the primitive cell, 26.68 Å³ per atom, 2.59 g/cm³", "Neighbours: Na has 4 Se at 2.96 Å [NaSe₄ tetrahedron]. Se has 8 Na at 2.96 Å [SeNa₈ cube]. The shortest Na–Na distance is 3.42 Å.", "Formation energy: −1.065 eV per atom, from bcc Na (space group Im-3m) and trigonal Se (space group P3_121).", "Magnetism: no moments survive from a start with parallel spins.", "Band gap (vdW-DF-cx): 2.05 eV, direct, at Γ."]}, "run_times": {"this_calculation": ["VASP, vdW-DF-cx single point, 2 runs (3 atoms): 13 s (4×4×4 k-mesh, spin-polarised, light settings) and 15 s (6×6×6 k-mesh) on 16 vCPUs.", "The learned potential PET-OMat, finite-difference Hessian to precondition DFT's relaxation (3 atoms): 10 s on 4 vCPUs (AMD EPYC).", "VASP, vdW-DF-cx relaxation (3 atoms, 4×4×4 k-mesh, 2 steps): 22 s on 16 vCPUs (Intel Xeon).", "VASP, vdW-DF-cx single point with band energies (3 atoms, 5×5×5 k-mesh, bands at 56 k-points): 23 s on 16 vCPUs (AMD EPYC).", "Together these used 20 vCPU-minutes."]}}